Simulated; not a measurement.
{"formula": "C10H7F2MnO2", "space_group": "P-1", "property": "Bader charges", "method": {"name": "r²SCAN+rVV10, with Bader's analysis of the density", "program": "our DFT code", "known_error": "In our tests on over 100 crystals, our DFT code's and VASP's mean charges of an element differed by 0.01 e in the median, and by about 0.3 e at most, in perchlorates, where our DFT code's match a calculation with all the electrons."}, "notes": ["Sites are numbered by element in the order of the structure's list, and are given only where an element's atoms differ by 0.05 e or more.", "A Bader charge is not an oxidation state: in a salt it's usually smaller, and in an alloy it also counts how the atoms share the space.", "Our own script averages the atoms' charges, and gives any maximum of the density on a bond between two like atoms of a non-metal or metalloid to those atoms.", "The remaining notes are on the crystal's structure and ground state.", "In a crystal of molecules, the gap in r²SCAN+rVV10 was typically 35 to 45% narrower than by G₀W₀ in our tests."], "structure": {"cell": {"a": 6.621, "b": 7.925, "c": 8.937, "alpha": 88.29, "beta": 97.58, "gamma": 105.08}, "sites": [["Mn", "2i", 0.2256, 0.1893, 0.2395], ["H", "2i", 0.0666, 0.4861, 0.1504], ["H", "2i", 0.0829, 0.2594, 0.934], ["H", "2i", 0.3352, 0.0219, 0.5072], ["H", "2i", 0.3283, 0.6409, 0.7631], ["H", "2i", 0.4298, 0.5456, 0.3361], ["H", "2i", 0.4575, 0.1843, -0.0126], ["H", "2i", 0.5151, 0.2356, 0.4833], ["C", "2i", 0.0482, 0.9051, 0.7811], ["C", "2i", 0.0597, 0.2852, 0.5256], ["C", "2i", 0.183, 0.2266, 0.4501], ["C", "2i", 0.1964, 0.4305, 0.1392], ["C", "2i", 0.2055, 0.3114, 0.025], ["C", "2i", 0.2722, 0.9816, 0.2228], ["C", "2i", 0.3545, 0.1541, 0.4645], ["C", "2i", 0.3895, 0.4628, 0.2372], ["C", "2i", 0.4034, 0.2713, 0.0537], ["C", "2i", 0.4829, 0.6352, 0.815], ["O", "2i", 0.2294, 0.9609, 0.7977], ["O", "2i", 0.3053, 0.8472, 0.2083], ["F", "2i", 0.0865, 0.3106, 0.675], ["F", "2i", 0.1127, 0.6658, 0.5335]], "relaxed_in": "r²SCAN+rVV10", "starting_structure": "a measured one from the Crystallography Open Database"}, "values": {"mean_charges_e": {"Mn": 1.05, "H": 0.1, "C": 0.21, "O": -1.22, "F": -0.69}, "charges_of_unlike_sites_e": {"H1": 0.1, "H2": 0.11, "H3": 0.07, "H4": 0.11, "H5": 0.1, "H6": 0.13, "H7": 0.07, "C1": 0.94, "C2": 0.93, "C3": 0.02, "C4": -0.14, "C5": -0.14, "C6": 0.94, "C7": -0.1, "C8": -0.12, "C9": -0.12, "C10": -0.13}, "mean_basin_volumes_Å3": {"Mn": 8.5, "H": 6.2, "C": 10.2, "O": 19.3, "F": 15.1}}, "ground_state": {"method": "r²SCAN+rVV10", "program": "our DFT code", "energy_above_hull_meV_per_atom": 432, "magnetic_order": "none"}, "notes_on_the_results": {"notes": ["The remaining notes are on the crystal's structure and ground state.", "Its volume ends 5% smaller than in the measured structure from which it began. The calculation leaves out thermal and zero-point expansion."]}, "run_times": {"this_property": ["Our DFT code, r²SCAN+rVV10 single point with Bader charges (44 atoms, 90 k-points): 26 s on 16 vCPUs (AMD EPYC)."]}}